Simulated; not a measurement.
{"title": "Electromigration: the electrons' wind on dissolved Nb as it jumps into a vacancy of Ag", "method": "Plane-wave PAW DFT, at 570 eV with a Fermi–Dirac smearing of 0.1 eV and no spin–orbit coupling, in a cell of 64 sites at the cold lattice. r²SCAN relaxed this named jump's ends, from shaken starts, and its path, by a nudged elastic band of five images, and searched its start and top for lower electronic states. Other routes through the crystal weren't searched here. On a spline through that band, and with no further relaxation, 19 images (half of them by symmetry) gave self-consistent Hamiltonians on 5×5×5 k-points, which the program projected on s, p and d orbitals on 2×2×2. The highest energy is that of a parabola through the top three. The wind is from our own script, and not from that program. It sets each Hamiltonian into the infinite crystal, solves for the scattered waves at the Fermi level (broadened by 0.06 eV) to all orders, fills them as a current would with one relaxation time for all, in both spins, and sums their work on the atom and its yielding neighbours. Between images it interpolates the Hamiltonians by a cubic, and takes more points of that wherever the force peaks. PBEsol and RPBE take the same path, scaled to each one's own volume of the crystal, and start from the same spin state. In r²SCAN we ran the images again and followed the atom's d shell. A search for lower states, which alone had fewer k-points, gave a further start at the first image and the middle one. Wherever an orbital's filling changed by over 0.2 between two images, or the shell's moment by over 0.5 μB, each one's state started a run at the other, and images were added between them unless both states lasted. The lowest state found is taken at each place, to within 2 meV. Each state has its own cubic, and a switch runs along a straight line between two Hamiltonians. This is a jump in the bulk, whereas atoms in a thin line mostly move along its boundaries and faces.", "our tests": "From cells of 64 sites to ones of 108 or 125, r²SCAN's K changed by 1 to 11% for the own atoms of Al, Cu and Mo, by 9 µΩ·cm (over half of a value near zero) for Rh's, and by 40% for Ni in NiAl. From about 100 sites to twice as many, it changed by 7% for that jump and by 4% for one of Al in CuAl2. Twice as many images changed it by 2% or less for Mn in Cu and Nb in Al3Nb, by 3 and 12 µΩ·cm (17% and nearly all, of values near zero) for Ir in IrAl and Rh in RhSi, and by 6 to 48% for Co in Cu, Rh, Ir, W and Co2Si, whose electronic state seems to switch on the way. A band of 11 images changed it by at most 5% in five crooked jumps, and twice the broadening raised Mo's by 11%. On unrelaxed jumps in PBEsol, a rough second route through the program's own linear response gave the force at the top within about 15% in Cu and Al and 35% in Mo. The single relaxation time is untested, and matters most where electrons and holes nearly cancel.", "lab check": "This method missed its lab check. Against 14 firmly measured effective charges times resistivities, nearly all in noble or simple metals, the main method had the wrong sign in 1 (sodium, whose cold cell distorted), and erred by a factor of 1.7 on average, with a wrong sign counted as tenfold. Against 14 less certain ones it had the wrong sign in 4, and the factor was 3.3. In transition metals its sign was wrong in 3 of 4. Most measurements include the direct force, and laboratories differ severalfold. We found none for Ru, Mo, Rh, Ir, W or a compound.", "host": {"formula": "Ag", "structure": "fcc", "space group": "Fm-3m (225)", "a, b and c in r²SCAN, Å": [4.105, 4.105, 4.105]}, "jump": {"sites": "from the Ag site to another", "length, Å": 2.9, "in units of a, b and c": [0.0, 0.5, 0.5]}, "result": {"about": "K is the current's work over the whole jump, divided by the jump's length, the charge e and the current density. It's negative where the atom is pushed along the electrons' flow, towards the anode, and K over the metal's resistivity is the wind's part of this jump's effective charge Z*. The field's direct force isn't in it. An element's measured Z* combines all the jumps that carry it through the crystal, and a solute's also has the flow of vacancies around it.", "the wind's coefficient K, in µΩ·cm, for a current along the jump": {"r²SCAN": -727, "PBEsol": -954, "RPBE": -805}, "K with the Fermi level 0.05 eV lower and higher, in r²SCAN": [-734, -719], "direction": "As calculated, with the current along the jump, the wind pushes it along the electrons' flow in each method, and their range is 27% of their mean. This record's doubts may reach the sign too.", "the size of its mean force at 10 MA/cm², in r²SCAN, eV/µm": 0.73, "the highest energy over the start, with no current, eV": {"r²SCAN": 0.68, "PBEsol": 0.81, "RPBE": 0.7}, "rates": {"about": "The common logarithm of (kT/h) exp(−E/kT), per second, for this jump once the vacancy is there, with the highest energy as E. The prefactor is assumed, so it may be a power of ten or two off. In our tests, larger cells changed such barriers by up to 7%, or by up to about 2.5 powers of ten at 105 °C.", "105 °C": {"r²SCAN": 3.8, "PBEsol": 2.1, "RPBE": 3.6}, "400 °C": {"r²SCAN": 8.1, "PBEsol": 7.1, "RPBE": 7.9}}}, "along the path, in r²SCAN": {"the atom's progress along the jump at each image, Å": [0.06, 0.15, 0.26, 0.38, 0.54, 0.72, 0.9, 1.09, 1.27, 1.45, 1.63, 1.81, 2.0, 2.18, 2.36, 2.52, 2.65, 2.75, 2.85], "energy at each image, eV": [0.0, 0.01, 0.04, 0.11, 0.21, 0.34, 0.49, 0.6, 0.66, 0.68, 0.66, 0.6, 0.49, 0.34, 0.21, 0.11, 0.04, 0.01, 0.0], "K in each stretch between images, µΩ·cm": [-819, -799, -787, -767, -765, -762, -748, -722, -695, -698, -719, -748, -762, -765, -770, -779, -805, -819], "its nearest atoms in r²SCAN, Å": {"at the start": ["4 Ag at 2.86", "2 Ag at 2.89", "2 Ag at 2.91", "2 Ag at 2.92", "1 Ag at 2.93"], "at the top": ["4 Ag at 2.72", "4 Ag at 3.08"]}, "its moment at each image, μB": [1.8, 1.9, 1.9, 2.0, 2.0, 2.1, 2.1, 2.1, 2.1, 2.1, 2.1, 2.1, 2.1, 2.1, 2.0, 2.0, 1.9, 1.9, 1.8], "the whole defect's resistivity, µΩ·cm per at.%": {"by our script, with Ziman's formula, along the jump": {"at the start": 14.4, "at the middle image": 9.68}, "at the start, as a mean over directions": {"by that formula": 14.3, "by the program's own solver, in r²SCAN": 13.5}}}, "the states of the atom's d shell": {"our tests": "Our tests above were made without following the states. With that, about 30% more images changed r²SCAN's K by at most 2 µΩ·cm (4%) for Co in Cu, Rh, Ir and W. A state that no start or search reaches would still be missed.", "r²SCAN": {"self-consistent runs": 12, "switches in the path's first half": "none"}}, "doubts": ["Some of these results are doubtful; see the notes after them."], "series": ["The electrons' wind on dissolved Nb in conductors for wiring", "The electrons' wind on atoms that jump 2.90 Å into a vacancy of Ag"], "structures, in r²SCAN": {"crystal": {"primitive vectors, Å": [[0.0, 2.0523, 2.0523], [2.0523, 0.0, 2.0523], [2.0523, 2.0523, 0.0]], "atoms, Å": ["Ag 0 0 0"], "supercell, in primitive vectors": [[4, 0, 0], [0, 4, 0], [0, 0, 4]]}, "the jump's two sites, Å": [[0.0, 0.0, 0.0], [0.0, 2.0523, 2.0523]], "the atom and its nearest at the start, from its first site": ["Nb -0.002 0.038 0.042", "Ag -2.026 2.051 0.034", "Ag -2.029 0.032 2.054", "Ag 2.029 2.05 0.035", "Ag 2.028 0.031 2.053", "Ag 0 -2.029 2.058", "Ag -0.001 2.054 -2.028", "Ag 2.038 -2.042 0.001", "Ag -2.039 -2.044 0", "Ag -2.039 0 -2.044", "Ag 2.039 0.002 -2.045", "Ag 0.002 -2.033 -2.035", "Ag 0.001 0.036 4.072", "Ag 0.003 4.07 0.037", "Ag -4.1 0 0.001", "Ag 4.102 0.004 0.004", "Ag -0.003 -4.106 0.007", "Ag -0.001 0.008 -4.107"], "the atom and its nearest at the top, from its first site": ["Nb 0 1.026 1.026", "Ag 2.261 -0.041 2.094", "Ag -2.261 2.093 -0.041", "Ag 2.264 2.092 -0.038", "Ag -2.264 -0.039 2.09", "Ag -0.006 -1.9 1.972", "Ag 0.006 3.953 0.08", "Ag 0.001 1.976 -1.906", "Ag -0.001 0.076 3.958", "Ag -2.017 2.033 4.021", "Ag 2.017 0.019 -1.968", "Ag 2.017 -1.97 0.019", "Ag -2.017 4.022 2.033", "Ag -2.021 -1.972 0.016", "Ag -2.02 0.02 -1.974", "Ag 2.021 4.024 2.037", "Ag 2.02 2.033 4.026", "Ag -0.001 -2.007 -2.009", "Ag 0.001 4.06 4.061"]}, "notes_on_the_results": {"doubts": ["The search found moments, which the wind's runs have, but the path was relaxed without them."]}, "run_times": ["r²SCAN relaxation of the perfect crystal (1 atoms): 7 s on 8 vCPUs (AMD EPYC).", "r²SCAN relaxations and nudged elastic band in the DFT code (63 atoms): 4,673 s on 16 vCPUs (Intel Xeon 6975P-C).", "r²SCAN single points along a jump, with their models in local orbitals, in the DFT code (63 atoms): 7,321 s on 16 vCPUs (Intel Xeon).", "r²SCAN single points along a jump, with their models in local orbitals, in the DFT code (63 atoms): 578 s on one H100.", "PBEsol stresses of the perfect crystal, for its volume, in the DFT code (1 atoms): 8 s on 8 vCPUs (AMD EPYC).", "PBEsol single points along a jump, with their models in local orbitals, in the DFT code (63 atoms): 5,401 s on 16 vCPUs (AMD EPYC 9755).", "RPBE stresses of the perfect crystal, for its volume, in the DFT code (1 atoms): 8 s on 8 vCPUs (AMD EPYC).", "RPBE single points along a jump, with their models in local orbitals, in the DFT code (63 atoms): 5,847 s on 16 vCPUs (AMD EPYC 9755).", "r²SCAN residual resistivity in the DFT code (63 atoms): 1,048 s on 16 vCPUs (Intel Xeon Platinum 8259CL)."]}